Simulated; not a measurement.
{"formula": "C13H14BrNO", "space_group": "P2_1", "property": "relaxed structure and formation energy", "method": {"name": "r²SCAN+rVV10", "program": "dft", "known_error": "On molecular and organic crystals with hydrogen in our tests, none with a Hubbard U, it put 14 formation energies 0.1 eV per atom below their measured enthalpies, and made volumes 5% too small, on average. Its competing phases and elements may have used any of our builds. Put on one zero, their energies agreed within 0.13 meV per atom in nine of ten, but about one magnetic run in fifty ended in another state."}, "notes": ["The hull is built from a list of measured and predicted phases of these elements, in the same method. Most of those were relaxed by a learned potential and then loosely by DFT, which in a few left the potential's cell as it was.", "The formation energy leaves out zero-point energy, which matters with so much hydrogen.", "The cohesive energy is relative to free atoms, and not to free molecules.", "An organic compound can lie far above the hull and still keep, since its bonds change only over high barriers.", "The groups are judged by their atoms' distances, and leave out bonds to metals.", "A label such as C1 counts that element's sites, in the structure's order.", "The formation energy is relative to graphite, H₂ molecules, O₂ molecules, N₂ molecules and solid Br₂.", "Our list of phases has no other structure of this formula, so none was compared.", "In a crystal of molecules, the gap in r²SCAN+rVV10 was typically 35 to 45% narrower than by G₀W₀ in our tests."], "structure": {"cell": {"a": 8.164, "b": 6.92, "c": 10.539, "beta": 102.47}, "sites": [["C", "2a", 0.0285, -0.0007, 0.1876], ["C", "2a", 0.0693, 0.4821, 0.0413], ["C", "2a", 0.0939, 0.9924, 0.942], ["C", "2a", 0.1077, 0.4863, 0.9182], ["C", "2a", 0.1102, 0.5, 0.6157], ["C", "2a", 0.1922, 0.0262, 0.393], ["C", "2a", 0.1932, 0.0102, 0.1697], ["C", "2a", 0.2288, 0.0076, 0.0474], ["C", "2a", 0.2887, 0.4807, 0.9101], ["C", "2a", 0.3123, 0.0308, 0.2988], ["C", "2a", 0.4051, 0.2255, 0.3127], ["C", "2a", 0.4368, 0.869, 0.3355], ["C", "2a", 0.4528, 0.7137, 0.2653], ["H", "2a", 0.0617, 0.5298, 0.513], ["H", "2a", 0.171, 0.47, 0.1257], ["H", "2a", 0.1682, 0.3572, 0.6259], ["H", "2a", 0.2024, 0.6099, 0.6559], ["H", "2a", 0.3133, 0.3783, 0.838], ["H", "2a", 0.3179, 0.3459, 0.3101], ["H", "2a", 0.3656, 0.4393, 1.0043], ["H", "2a", 0.3565, 0.0175, 0.0342], ["H", "2a", 0.331, 0.6232, 0.8851], ["H", "2a", 0.3737, 0.6916, 0.1697], ["H", "2a", 0.4972, 0.2312, 0.4045], ["H", "2a", 0.4712, 0.2436, 0.2338], ["H", "2a", 0.452, 0.1071, 0.6972], ["H", "2a", 0.5197, 0.8883, 0.4303], ["O", "2a", 0.2331, 0.0377, 0.5113], ["N", "2a", 0.0316, 0.0076, 0.3217], ["Br", "2a", 0.1326, 0.9899, 0.7704]], "relaxed_in": "r²SCAN+rVV10", "before_relaxation": {"source": "a measured one from the Crystallography Open Database", "space_group": "P2_1", "cell": {"a": 8.44, "b": 7.16, "c": 10.603, "beta": 100.89}, "sites": [["C", "2a", 0.0273, 0, 0.1918], ["C", "2a", 0.0616, 0.4862, 0.0335], ["C", "2a", 0.0935, 0.9943, 0.9479], ["C", "2a", 0.1018, 0.4887, 0.9117], ["C", "2a", 0.1083, 0.4988, 0.6091], ["C", "2a", 0.1823, 0.0215, 0.3936], ["C", "2a", 0.1853, 0.0039, 0.1722], ["C", "2a", 0.2222, 0.0024, 0.0504], ["C", "2a", 0.2774, 0.4775, 0.9012], ["C", "2a", 0.2995, 0.0247, 0.2992], ["C", "2a", 0.3865, 0.2128, 0.3124], ["C", "2a", 0.4206, 0.8745, 0.3349], ["C", "2a", 0.4383, 0.7257, 0.2742], ["H", "2a", 0.0704, 0.5067, 0.518], ["H", "2a", 0.1443, 0.4787, 0.105], ["H", "2a", 0.1678, 0.3848, 0.6291], ["H", "2a", 0.1773, 0.6033, 0.6372], ["H", "2a", 0.2865, 0.4781, 0.8123], ["H", "2a", 0.3088, 0.3117, 0.2934], ["H", "2a", 0.3233, 0.3643, 0.9409], ["H", "2a", 0.3283, 0.0066, 0.0379], ["H", "2a", 0.3341, 0.5829, 0.9438], ["H", "2a", 0.3697, 0.7003, 0.1967], ["H", "2a", 0.4455, 0.2269, 0.3987], ["H", "2a", 0.4599, 0.2181, 0.2535], ["H", "2a", 0.4802, 0.142, 0.6927], ["H", "2a", 0.493, 0.8917, 0.4118], ["O", "2a", 0.2194, 0.0299, 0.5095], ["N", "2a", 0.0292, 0.001, 0.3254], ["Br", "2a", 0.1345, 0.9923, 0.7774]]}}, "values": {"formation_energy_eV_per_atom": -0.103, "energy_above_hull_meV_per_atom": 210, "cohesive_energy_eV_per_atom": 4.84, "band_gap_eV": 3.53, "gap_is_direct": true, "least_direct_gap_eV": 3.53, "density_g_per_cm3": 1.6, "volume_Å3_per_atom": 9.69, "magnetic_order": "none", "covalent_groups_of_non_metals_per_formula_unit": {"C13H14BrNO": 1}, "dimensions_of_bonding": 0, "is_polar": true, "nearest_neighbours_Å": {"C–H": 1.08, "C–O": 1.22, "C–C": 1.33, "C–N": 1.37, "C–Br": 1.9}, "neighbours": {"C1": "2 C at 1.40 Å and 1 N at 1.41 Å", "C2 and C8": "1 H at 1.08 Å and 2 C at 1.38 to 1.40 Å (C–C–C 117 to 122°)", "C3": "2 C at 1.38 and 1.39 Å (121° apart) and 1 Br at 1.90 Å", "C4 and C7": "3 C at 1.38 to 1.50 Å", "C5": "3 H at 1.09 Å and 1 N at 1.45 Å", "C6": "1 O at 1.22 Å, 1 N at 1.37 Å (O–C–N 126°) and 1 C at 1.54 Å", "C9 and C11": "3 H at 1.09 to 1.10 Å and 1 C at 1.50 to 1.54 Å", "C10": "4 C (1 at 1.50, 1 at 1.51 and 2 at 1.54 Å)", "C12": "1 H at 1.09 Å and 2 C at 1.33 and 1.51 Å (C–C–C 127°)", "C13": "2 H at 1.08 Å (119° apart) and 1 C at 1.33 Å", "H1, H2, H3, H4, H5, H6, H7, H8, H9, H10, H11, H12, H13 and H14": "1 C at 1.08 to 1.10 Å", "O": "1 C at 1.22 Å", "N": "3 C (1 at 1.37, 1 at 1.41 and 1 at 1.45 Å)", "Br": "1 C at 1.90 Å"}, "lowest_mixture_of_other_formulas": [{"formula": "C", "share_of_atoms": 0.367}, {"formula": "CH4", "space_group": "I-43m", "share_of_atoms": 0.333, "formation_energy_eV_per_atom": -0.258, "structure_is_from": "the Materials Project"}, {"formula": "NH4Br", "space_group": "P-43m", "share_of_atoms": 0.2, "formation_energy_eV_per_atom": -0.6, "structure_is_from": "the Materials Project"}, {"formula": "H2O", "space_group": "R-3", "share_of_atoms": 0.1, "formation_energy_eV_per_atom": -1.067, "structure_is_from": "the Materials Project"}], "energy_above_that_mixture_meV_per_atom": 210}, "measured": ["Measured at 295 K: a = 8.440 Å, b = 7.160 Å, c = 10.603 Å and β = 100.89° (Journal of the American Chemical Society, 2007; COD 4108996). The relaxed volume is 7.6% smaller. In the measured cell, the relaxed fractional coordinates put every atom but H within 0.20 Å of its measured place, and every H within 0.88 Å. A measured place of H is often rough, above all where it was found with X-rays, which hardly see H and put it too near the atom that it is bonded to."], "notes_on_the_results": {"notes": ["DFT reaches this structure both by itself and after a learned potential has taken the relaxation's first steps. No distortion of lower symmetry was looked for, except any that an order of spins or orbitals brings, so the crystal may be unstable against one.", "Its volume ends 8% smaller than in the measured structure from which it began. The calculation leaves out thermal and zero-point expansion.", "The strongest bonds, judged by their lengths, form separate C₁₃H₁₄ONBr groups, and the shortest contact between those is H–H at 2.08 Å. Between atoms other than H it is O–Br at 3.03 Å.", "No moments survive from a start with parallel spins.", "The band gap is direct, at the zone-boundary point k = (0.5, 0, −0.5). Here k is in the reciprocal axes of the conventional cell."]}, "run_times": {"relaxation_and_ground_state": ["The learned potential PET-MAD, first guess at the structure, which DFT may not use (60 atoms): 59 s on 4 vCPUs (AMD EPYC).", "r²SCAN+rVV10 single point, 2 runs (60 atoms, 18 k-points, spin-polarised): 17 to 18 s each on 16 vCPUs (AMD EPYC).", "r²SCAN+rVV10 relaxation, 5 runs (60 atoms): from 20 s (18 k-points, 2 steps) to 47 s (18 k-points, 15 steps) on 16 vCPUs (AMD EPYC), summing to 2.5 min.", "r²SCAN+rVV10 single point with band energies, 2 runs (60 atoms, 18 k-points): 21 s (bands at 34 k-points) and 43 s (bands at 70 k-points) on 16 vCPUs (AMD EPYC).", "Together these used 71 vCPU-minutes."]}}